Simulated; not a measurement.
{"material": "amorphous Hf₆₁Nb₃₉ oxide", "nominal_atomic_percent": {"Hf": 19.09, "Nb": 12.21, "O": 68.7}, "how_its_cells_were_made": "The learned potential PET-MAD-S 1.6 cooled 6 melts of about 99 atoms (starting temperature 3900 to 4500 K) at 85 to 99 K/ps, with its pressure corrected to DFT's, to 45% of their starting temperature, and then to 300 K in a few ps. VASP, in r²SCAN+rVV10 without spin, then relaxed each glass's atoms and volume at 0 K. Springs kept the hot anions from pairing. So fast a quench leaves more disorder than a real glass has, and the composition may really crystallise or unmix.", "cell": "Number 5 of 6. One cell's values scatter about the glass's.", "atoms_in_the_cell": {"Hf": 19, "Nb": 12, "O": 68}, "structure": {"method": "A learned potential's quench, last relaxed in r²SCAN+rVV10 by our DFT code.", "cubic_cell_side_angstrom": 10.947, "positions_angstrom": {"Hf": [[2.96, 4.89, 6.53], [6.99, 9.28, 6.91], [6.43, 2.44, 10.22], [2.78, 7.22, 9.46], [1.51, 8.77, 1.43], [9.12, 4.56, 4.41], [5.03, 5.29, 8.99], [10.34, 6.64, 10.71], [10.39, 4.34, 7.67], [4.8, 7.47, 1.17], [10.1, 1.47, 9.57], [10.12, 3.7, 0.58], [10.25, 7.67, 3.55], [5.0, 10.4, 9.37], [3.25, 10.34, 6.67], [2.75, 4.85, 0.82], [1.48, 1.04, 1.21], [6.75, 4.69, 6.56], [6.89, 4.92, 1.11]], "Nb": [[0.94, 4.08, 3.74], [6.66, 7.08, 3.83], [3.22, 8.17, 4.19], [1.39, 10.04, 9.3], [7.8, 10.37, 2.27], [1.02, 7.37, 6.39], [8.61, 9.36, 9.51], [3.3, 2.03, 4.02], [7.82, 1.51, 7.42], [2.83, 2.45, 9.24], [4.76, 10.58, 1.63], [6.95, 2.4, 3.25]], "O": [[6.39, 2.88, 1.32], [2.9, 5.16, 9.76], [8.49, 2.48, 10.45], [4.88, 9.28, 0.15], [4.77, 4.27, 7.0], [6.34, 5.53, 4.74], [6.75, 8.29, 5.22], [10.33, 3.72, 2.66], [7.77, 4.13, 2.84], [8.65, 0.34, 8.68], [6.09, 0.59, 2.67], [0.61, 5.11, 0.46], [2.18, 5.04, 2.73], [3.23, 9.22, 8.88], [6.45, 6.12, 7.81], [1.43, 8.18, 3.46], [10.89, 5.8, 4.08], [3.52, 6.44, 7.75], [3.1, 1.0, 5.49], [8.55, 6.51, 3.8], [10.72, 7.62, 1.61], [10.15, 5.86, 8.89], [7.44, 0.12, 6.2], [0.96, 5.47, 6.9], [2.64, 6.51, 5.25], [2.62, 3.63, 4.89], [10.47, 10.21, 9.81], [2.36, 10.35, 0.17], [5.1, 9.9, 7.29], [6.73, 9.34, 9.09], [6.33, 1.01, 8.74], [5.07, 2.59, 3.89], [4.8, 7.02, 10.04], [2.52, 2.83, 0.28], [4.75, 5.27, 1.13], [8.77, 8.77, 7.76], [10.78, 3.62, 5.3], [5.14, 0.78, 0.09], [10.63, 1.73, 0.68], [1.39, 10.63, 7.57], [3.59, 0.85, 8.51], [6.14, 9.22, 2.29], [4.69, 7.13, 3.41], [4.59, 3.16, 9.49], [6.71, 6.8, 1.84], [1.61, 2.31, 2.97], [6.58, 4.52, 10.15], [8.78, 7.87, 10.53], [8.37, 1.18, 2.95], [2.23, 8.8, 5.9], [2.18, 3.31, 7.76], [1.28, 1.11, 9.72], [8.11, 10.41, 0.48], [10.5, 8.05, 5.57], [8.81, 9.14, 3.2], [0.68, 10.44, 2.09], [3.51, 9.01, 2.24], [8.82, 4.98, 6.41], [1.03, 8.14, 10.4], [4.15, 9.62, 4.79], [1.13, 7.99, 8.1], [7.06, 3.18, 7.88], [10.81, 3.39, 9.5], [3.4, 0.77, 2.42], [7.6, 2.98, 5.03], [2.81, 7.03, 0.75], [8.87, 5.28, 0.55], [9.58, 2.3, 7.58]]}}, "density": {"method": "The volume that VASP's r²SCAN+rVV10 gave after the learned potential's quench.", "known_error": "It was 4% from the measured density (root mean square) in 45 oxide glasses and dense films.", "g_per_cm3": 7.08}, "thermal_conductivity": {"method": "Calculated by the harmonic theory of Allen and Feldman, in r²SCAN+rVV10 without spin, by our plane-wave PAW DFT code. That relaxed the cell's atoms again at its volume, to 0.003 eV/Å, and found its force constants by perturbation theory, at 500 eV and Γ. They were interpolated to 4×4×4 wavevectors, with the long-ranged forces of the Born charges. A mode's diffusivity sums its couplings to the others by the heat flux, and we gave that sum's delta function a Gaussian's standard deviation of 1.1 meV, which is four spacings of the lower half of the modes. The modes have Bose–Einstein statistics, and the structure is frozen at every temperature. Anharmonicity, the long free paths of sound waves, any electrons' heat and a film's interfaces are left out.", "known_error": "It usually reads low, and it failed its check on films. For about 55 bulk oxide glasses at room temperature, it gave a median 0.8 of the measured value, and 0.65 to 1.1 for eight in ten. About a quarter of those were measured as diffusivities, which we multiplied by our own heat capacities. For 19 oxide and nitride films the median was 0.8 too, but that range was 0.5 to 1.6, and it predicted the changes between one laboratory's films no better than assuming none. In–Zn and In–Ga–Zn oxides read 0.45 to 0.75, and no oxide of Hf or Zr could be checked. Other temperatures are nearly unchecked, and the cold values can be much lower still, as Si₃N₄'s was at 100 K.", "at_300_k_w_per_m_k": 0.75, "along_x_y_and_z_at_300_k_w_per_m_k": [0.756, 0.792, 0.7], "by_temperature_w_per_m_k": {"100 K": 0.357, "150 K": 0.498, "200 K": 0.607, "250 K": 0.689, "300 K": 0.75, "400 K": 0.827, "500 K": 0.872, "600 K": 0.899}}, "dielectric_response": {"method": "Perturbation theory in r²SCAN+rVV10 by our DFT code, on a shifted 2×2×2 mesh, with the ions' part from the harmonic modes at Γ. One soft mode can dominate that part in a cell.", "known_error": "These weren't themselves checked against measurements. In 356 oxide cells both constants were a median 2% above those of a method in VASP, whose static constant erred by about 25% against measured oxides. That one was 1.6 to 1.8 times too high for five of nine films with much La or Zr, and only 0.4 to 0.6 of the four highest measured constants, those of Nb₂O₅, SrTa₂O₆, LaLuO₃ and a bismuth borate.", "electronic_dielectric_constant": 4.42, "static_dielectric_constant": 18.5, "mean_born_charges_e": {"Hf": 5.18, "Nb": 5.81, "O": -2.47}}, "run_times": ["r²SCAN+rVV10 relaxation, perturbation theory with a field and Allen–Feldman sums in our DFT code (99 atoms): 662 s on 16 vCPUs (AMD EPYC)."]}